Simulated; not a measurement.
{"formula": "La2NCl3", "space_group": "Ibam", "property": "large polarons", "method": {"name": "r²SCAN, by Fröhlich's model and Feynman's solution of it, from the band masses, the Born charges and the vibrations at Γ", "program": "dft", "known_error": "In our tests on six simple semiconductors and halides, the electrons' coupling lay within 20% of the value that follows from measurements in five (listed by Devreese, arXiv:cond-mat/0004497) and was half of it in CuCl (whose measured phonon we took from memory), and holes, edges of d or f bands and compounds of Pb, Bi or Po weren't tested."}, "notes": ["Masses are in electron masses, at the polar phonons' energy from each band edge, and α is the Fröhlich coupling. The model leaves out short-range forces, which can trap a carrier whatever its α.", "Here k is in the reciprocal vectors of the cell that is given.", "The remaining notes are on the crystal's structure and ground state.", "The gap of a halide in r²SCAN is typically 25 to 35% too narrow, by our tests."], "caution": "The crystal's structure or ground state is in some doubt; see the notes after the results.", "values": {"electron_frohlich_coupling": 6.53, "electron_polaron_binding_meV": null, "electron_polaron_mass_m_e": null, "hole_frohlich_coupling": 6.49, "hole_polaron_binding_meV": null, "hole_polaron_mass_m_e": null, "mean_longitudinal_polar_phonon_meV": 28}, "structure": {"cell": {"a": 6.946, "b": 13.829, "c": 6.171}, "sites": [["La", "8j", 0.177, 0.0937, 0], ["N", "4a", 0, 0, 0.25], ["Cl", "4b", 0.5, 0, 0.25], ["Cl", "8j", 0.1886, 0.8031, 0]], "relaxed_in": "r²SCAN", "starting_structure": "a calculated one from the Materials Project"}, "ground_state": {"method": "r²SCAN", "program": "dft", "energy_above_hull_meV_per_atom": 0, "magnetic_order": "none"}, "notes_on_the_results": {"notes": ["ε∞ is 4.08 and ε₀ is too large to be sure of, and 1/ε∞ − 1/ε₀, as a mean over directions, is 0.201. The longitudinal polar modes that screen most lie between 7 and 66 meV. One mean stands for them only roughly.", "Electrons, at Γ: the conductivity mass is 1.5, and α uses ⟨√m⟩² = 1.7. Summed over the polar modes, α is 6.53, and with a mean phonon of 28 meV the length √(ħ/2mω) is 8.9 Å. The polaron is bound by 207 meV, and its mass is 45. With the band's anisotropy, the coupling is taken to add to the polaron's mass as α = 7.89 would in a round band. By direction and band, the masses run from about 0.73 to 3.2 or more, so one mass stands for them only roughly. The polaron's binding and mass count as no value, since so strongly coupled a carrier may well trap itself and hop, which a large polaron's model doesn't describe.", "Holes, at Γ: the conductivity mass is 1.7, and α uses ⟨√m⟩² = 1.7. Summed over the polar modes, α is 6.49, and with a mean phonon of 28 meV the length √(ħ/2mω) is 8.9 Å. The polaron is bound by 205 meV, and its mass is 19. The polaron's binding and mass count as no value, since so strongly coupled a carrier may well trap itself and hop, which a large polaron's model doesn't describe. Another valley at a point near k = (0.51, 0, 0), 0.11 eV further from the gap, is left out.", "The remaining notes are on the crystal's structure and ground state.", "Learned potentials relaxed some other structures of this formula and put them higher, and DFT didn't calculate them, so one may still be lower."]}, "run_times": {"this_property": ["r²SCAN DFPT Γ-point phonons, permittivity and Born charges with their ground state (12 atoms, 32 k-points, further k-points of its own for the field's response): 24 s on 16 vCPUs (AMD EPYC).", "r²SCAN single point with band energies, 4 runs (12 atoms, 32 k-points): from 11 s (bands at 14 k-points) to 17 s (bands at 56 k-points) on 4 vCPUs (AMD EPYC), summing to 56 s.", "Together these used 10 vCPU-minutes."]}}